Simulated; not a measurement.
{"property": "capture of carriers at a defect's level", "host": "β-Ga₂O₃", "formula": "Ga2O3", "space_group": "C2/m", "defect": "Sn on a site of Ga next to a vacancy of O", "symbol": "Sn_Ga–v_O", "level": "(+2/+1)", "lies_on": "site 2 of Ga's 2 kinds (6 O at a mean 2.00 Å in the crystal) and site 2 of O's 3 kinds (4 Ga at a mean 2.01 Å in the crystal)", "method": "Every value is calculated by DFT, and not measured, in our plane-wave PAW DFT code. Each is under its method's name: the screened hybrid HSE06; DD-r²SCAN, which is r²SCAN with a share of 1/ε∞ = 0.265 of unscreened exact exchange; the middle-range hybrid HISS; or plain r²SCAN, whose gap is too narrow. The cell has 170 sites, on r²SCAN's lattice, with one mean-value k-point and smooth cutoffs centred on 510 eV (HSE06 and HISS) and 540 eV (DD-r²SCAN and r²SCAN). Each charge's start came from a search of many sites, shapes and spins in r²SCAN and HSE06, on an earlier build. HSE06 relaxed those starts. To find two states that a downhill path joins, one charge's structure is then given the other charge and relaxed. Each method relaxed both states at those spins, and followed each along the line through the minima, with closed shells kept unpolarised. Lower electronic states were searched for at both minima's structures, and not at the other points. The points take a looser SCF tolerance than the default, which moved a test's energy by under 0.2 meV. Where the carrier leaves its orbital on the defect, the difference of the two curves is extended as a straight line. Levels have Kumagai and Oba's correction (Phys. Rev. B 89, 195205), and count from that method's own band edges. The ions beyond the cell are added, as a second vibration that a point charge displaces, to the relaxation energies, Huang–Rhys factors, light, barriers and cross-sections. Cross-sections follow Alkauskas, Yan and Van de Walle (Phys. Rev. B 90, 075202), on each method's anharmonic curves. All take HSE06's electron–phonon coupling with the bands within 26 meV of the edge, uncorrected for the cell's charge, and a point charge's Sommerfeld factor at HSE06's harmonic mean mass. That analysis is by our own code. There is no spin–orbit coupling, dispersion term, vibrational entropy or narrowing of the gap by vibrations.", "lab_check": {"result": "This kind missed most of the marks that were set before it was compared with measurements. Only its levels passed. The figures are HSE06's, mostly for Si, Ge and GaN, and no gate oxide or silicon nitride was checked.", "levels": "Passed in HSE06 and DD-r²SCAN, and missed in the other two. 55 of 57 were found, and missed by 0.13 eV on average (10% of the gap), and by up to 0.67. DD-r²SCAN's missed by 0.13, HISS's by 0.18 and r²SCAN's by 0.28. Differences within a host missed by 0.14 eV, which is 90% of their mean size, though those over 0.2 eV had the right sign in 93% of pairs. The only three in oxides (Ga₂O₃ and ZnO) were all about 0.4 eV too shallow (34 to 71% of their depth). HSE06's gaps of GaN and AlN are 8% too narrow, and the other hybrids' 5 to 16% too wide. Oxides' gaps may be further off.", "relaxation_energies": "Missed. 20 were too large by 0.17 eV on average (53% of the measured mean), as an offset and not a factor, and the other hybrids' were larger still. In GaN about 0.07 eV of that comes from how the measured ones are defined. Changes within a host were good to 28%, and those over 0.1 eV had the right sign in 96% of pairs. Ten phonon energies were 37% too low, largely as they leave out the ions beyond the cell.", "light": "Missed. All 16 energies were too low, by 0.45 eV on average (17%; DD-r²SCAN's missed by 12% and HISS's by 11%) and by up to 1.3 in ZnO, though changes over 0.2 eV within a host all had the right sign. Ten widths in GaN were within 11% on average, but their order was unreliable.", "cross_sections": "Missed badly. 30 of 44 got a value. The 16 that release under three times their relaxation energy were off by a median factor of 10, and by up to 10⁵. The other 14 were off by a median factor of about 6,000, and by up to 10¹⁰ or more, nearly all too low, as were all 7 at attractive centres.", "barriers": "Missed. The cross-sections' own had a value for only 11, which missed by 0.02 eV on average, or as much as their size. Of the 16 classical barriers on the curves, 8 were under 0.1 eV, and the rest were 0.12 to 2.3 eV. So a high barrier or a small cross-section here doesn't show that the real capture is slow."}, "known_error": "A random sample, of 69 levels of 25 defects, was repeated in HSE06 in a cell about twice as large, at one k-point. In gaps over 2 eV the levels moved by 0.3% of the gap on average, the relaxation energies by 1.5% of their mean and the barriers by 5% of theirs. In narrower gaps those were 1.3%, 7% and 27%, the last mostly in a few cases. Cross-sections typically moved under twofold, but at worst by over 10⁵ (in Ge). By the later, fuller set of those repeats, about one in nine distances between the minima, and one in seven Huang–Rhys factors, moved by 10% or more. Searching 26 crossings in all coordinates changed their barriers by about 20% of their mean, and lowered 5 by over 0.1 eV. In a small cell, VASP's HSE06 repeated 172 sums of the two relaxation energies to 0.3% of their mean in the wider gaps, and to 0.5% in the narrower. In one more it ended in another electronic state, and was 55% higher. A barrier that rests on an extended curve is rough. Searching 61 defects again, with three times the random moves, found a lower state at 7 of their 183 stable charges (4%).", "definitions": "Q is the mass-weighted distance along the straight line from the higher charge's minimum (x = 0) to the lower's (x = 1). A charge's relaxation energy is its energy at the other's structure above its own minimum. Its phonon energy is from the cell's curvature along Q about that minimum, and its Huang–Rhys factor counts the phonons in its relaxation. A barrier on the curves is the least classical energy at which the two states meet, with the carrier at its band's edge. Tunnelling or a crossing off the line can make a real activation energy far lower, and a repulsive centre's field adds to it. Marcus's is (released − λ)²/4λ, for the mean relaxation energy λ, where the two are within twofold. A capture is inverted if it releases more than the final charge's relaxation energy. Light's energies are vertical ones, between the level and that band's edge. They're given where they lie in the gap and both charges keep the carrier on the defect, and don't show that it glows. A width is at half height, for a Gaussian. It takes one vibration along the line for all those in the cell, and so is narrower than they would give wherever soft and stiff ones both take part. A cross-section is for direct capture by many phonons alone, into one final structure, and is the coefficient over √(3kT/m), with the density-of-states mass. It leaves out capture through excited or hydrogen-like states, other vibrations, Auger capture and light, so a real one can be far larger. The carrier is taken to be in its band, though many oxides trap holes by themselves. A host's atom between the sites, with an empty site beside it, has sometimes just swung aside by about 1 Å, with its bonds whole. A small v is a vacancy.", "notes_with_values_in_HSE06_unless_they_name_another_method": ["In this host HSE06 traps a hole with no defect, about 0.24 eV from its band's edge. So a defect binds one only by as much as its level is deeper than that.", "Some of these results are doubtful; see the notes after them."], "band_gap_eV": {"HSE06": 4.21, "DD-r²SCAN": 5.54, "HISS": 5.39, "r²SCAN": 3.02}, "level_above_valence_band_eV": {"HSE06": 2.5, "DD-r²SCAN": 3.28, "HISS": 3.21, "r²SCAN": 1.64}, "distance_between_the_minima_u½Å": {"HSE06": 4.24, "DD-r²SCAN": 4.14, "HISS": 4.22, "r²SCAN": 4.2}, "longest_move_of_an_atom_Å": {"HSE06": 0.34, "DD-r²SCAN": 0.33, "HISS": 0.33, "r²SCAN": 0.34}, "part_of_each_relaxation_energy_from_ions_beyond_the_cell_eV": 0.3, "states": [{"charge": 2, "net_spin_μB": 1, "structure_in_HSE06": "One Sn lies on a 6-fold site of Ga, with 5 O at 2.04 to 2.17 Å. A 4-fold site of O is empty, 1.89 Å from the Sn. Of the host's other atoms, these have drawn together: Ga–Ga from 3.62 to 2.80 Å and Ga–O from 3.30 to 2.06 Å.", "relaxation_energy_eV": {"HSE06": 1.31, "DD-r²SCAN": 1.39, "HISS": 1.47, "r²SCAN": 1.19}, "phonon_energy_meV": {"HSE06": 22, "DD-r²SCAN": 24, "HISS": 24, "r²SCAN": 21}, "Huang_Rhys_factor": {"HSE06": 50.0, "DD-r²SCAN": 50.0, "HISS": 52.0, "r²SCAN": 47.0}}, {"charge": 1, "net_spin_μB": 0, "structure_in_HSE06": "One Sn lies 0.47 Å from a 6-fold site of Ga, with 5 O at 2.08 to 2.33 Å. A 4-fold site of O is empty, 1.58 Å from the Sn. Of the host's other atoms, these have drawn together: Ga–Ga from 3.62 to 2.85 Å and Ga–O from 3.30 to 2.09 Å.", "relaxation_energy_eV": {"HSE06": 1.15, "DD-r²SCAN": 1.25, "HISS": 1.33, "r²SCAN": 1.02}, "phonon_energy_meV": {"HSE06": 22, "DD-r²SCAN": 23, "HISS": 23, "r²SCAN": 21}, "Huang_Rhys_factor": {"HSE06": 44.0, "DD-r²SCAN": 46.0, "HISS": 49.0, "r²SCAN": 39.0}}], "electron_capture": {"reaction": "Sn_Ga–v_O(+2) + e⁻ → Sn_Ga–v_O(+1)", "centre": "attractive", "energy_released_eV": {"HSE06": 1.71, "DD-r²SCAN": 2.26, "HISS": 2.18, "r²SCAN": 1.39}, "barrier_rests_on_an_extended_curve_in": "HSE06, DD-r²SCAN and r²SCAN", "barrier_on_the_curves_eV": {"HSE06": 0.09, "r²SCAN": 0.05}, "Marcus's_barrier_eV": {"HSE06": 0.05, "DD-r²SCAN": 0.17, "HISS": 0.11, "r²SCAN": 0.02}, "emitted_light_eV": {"HSE06": 0.56, "DD-r²SCAN": 1.01, "HISS": 0.85, "r²SCAN": 0.36}, "its_width_at_0_K_eV": {"HSE06": 0.44, "DD-r²SCAN": 0.47, "HISS": 0.48}, "absorbed_light_that_frees_the_carrier_eV": {"HSE06": 3.02, "DD-r²SCAN": 3.65, "HISS": 3.65, "r²SCAN": 2.57}, "doubts_on_the_cross_section": "A value over 1.6e-13 cm² passes what s-wave scattering allows at 300 K, so it only shows that the capture is very fast.", "direct_multiphonon_cross_section_at_300_K_cm²": {"HSE06": 4.4e-13, "DD-r²SCAN": 2.8e-15, "HISS": 3e-14, "r²SCAN": 1.6e-12}, "its_range_among_the_hybrids_in_decades": 2.2, "in_HSE06": {"coupling_eV_per_u½Å": 0.11, "coupling_taken_at": "Sn_Ga–v_O(+1)", "Sommerfeld_factor_at_300_K": 15.0, "coefficient_at_300_K_cm³_per_s": 1e-05, "cross_section_cm²": {"150 K": 4.6e-13, "450 K": 4.8e-13}, "its_activation_energy_near_300_K_eV": 0.0}}, "hole_capture": {"reaction": "Sn_Ga–v_O(+1) + h⁺ → Sn_Ga–v_O(+2)", "centre": "repulsive", "energy_released_eV": {"HSE06": 2.5, "DD-r²SCAN": 3.28, "HISS": 3.21, "r²SCAN": 1.64}, "barrier_on_the_curves_eV": {"r²SCAN": 0.05}, "Marcus's_barrier_eV": {"HSE06": 0.32, "DD-r²SCAN": 0.73, "HISS": 0.58, "r²SCAN": 0.06}, "emitted_light_eV": {"HSE06": 1.18, "DD-r²SCAN": 1.89, "HISS": 1.74, "r²SCAN": 0.45}, "its_width_at_0_K_eV": {"HSE06": 0.5, "DD-r²SCAN": 0.51, "HISS": 0.52}, "absorbed_light_that_frees_the_carrier_eV": {"HSE06": 3.65, "DD-r²SCAN": 4.53, "HISS": 4.54, "r²SCAN": 2.66}, "doubts_on_the_cross_section": "A point charge overstates the repulsion of so heavy or weakly screened a carrier.", "direct_multiphonon_cross_section_at_300_K_cm²": {"HSE06": 2.1e-23, "DD-r²SCAN": "under 1e-24", "HISS": "under 1e-24", "r²SCAN": 1.5e-20}, "in_HSE06": {"coupling_eV_per_u½Å": 0.0067, "coupling_taken_at": "Sn_Ga–v_O(+2)", "Sommerfeld_factor_at_300_K": 1.4e-05, "coefficient_at_300_K_cm³_per_s": 1.3e-16, "cross_section_cm²": {"150 K": "under 1e-24", "450 K": 5.4e-22}, "its_activation_energy_near_300_K_eV": 0.21}}, "agreement_between_methods": {"the_level_lies": {"in the gap's upper half": "HSE06, DD-r²SCAN, HISS and r²SCAN"}, "the_lower_barrier_on_the_curves_is": {"the electron's": "HSE06, DD-r²SCAN and HISS", "neither, within 0.05 eV or both too high": "r²SCAN"}, "the_electron's_capture_is": {"inverted": "HSE06, DD-r²SCAN, HISS and r²SCAN"}, "the_hole's_capture_is": {"inverted": "HSE06, DD-r²SCAN, HISS and r²SCAN"}, "range_of_λ_among_the_hybrids_as_percent_of_its_mean": 13}, "atoms_in_HSE06": {"orbital_that_takes_the_carrier": "By Löwdin's projections at x = 0.5 and one k-point, which can make like atoms differ, it has 37% on Sn1 (mostly s), 8% on O5 (mostly p), 8% on O4 (mostly p), 6% on O1 (mostly p) and 6% on O2 (mostly p), and 4% on the half of the atoms that is furthest from the defect.", "bonds_and_near_distances_that_change_most_Å_from_+2_to_+1": ["Ga3–Sn1 4.081 → 3.686", "O3–Sn1 2.046 → 2.251", "Ga2–Sn1 3.213 → 3.017", "Ga1–Sn1 3.208 → 3.014", "O4–Sn1 2.163 → 2.325", "O5–Sn1 2.165 → 2.326", "O4–Ga5 2.141 → 2.062", "Ga4–O5 2.144 → 2.065", "O5–Ga6 1.895 → 1.856"], "shortest_distances_between_a_vacancy's_neighbours_Å": ["Ga–Sn 3.21 → 3.01 (3.11 in the perfect crystal)", "Ga–Sn 3.21 → 3.02 (3.11 in the perfect crystal)", "Ga–Ga 3.35 → 3.29 (3.04 in the perfect crystal)", "Ga–Sn 4.08 → 3.69 (3.28 in the perfect crystal)", "Ga–Ga 4.43 → 4.35 (3.45 in the perfect crystal)", "Ga–Ga 4.44 → 4.35 (3.45 in the perfect crystal)"], "columns": "atom | place at x = 0, in Å from the defect's middle | move to x = 1, in Å | moments at x = 0 and 1, in μB | Bader charges likewise", "nearest_atoms": ["Sn1 | 0.88 0.00 0.34 | -0.34 0.00 0.01 | 0.38 0.00 | 2.04 1.54", "O1 | 0.65 -1.62 1.55 | 0.01 -0.04 0.03 | 0.07 0.00 | -1.32 -1.34", "O2 | 0.64 1.63 1.55 | 0.01 0.04 0.03 | 0.07 0.00 | -1.32 -1.34", "O3 | 2.90 0.01 0.67 | -0.13 0.00 -0.02 | 0.00 0.00 | -1.33 -1.32", "O4 | 1.14 1.57 -1.12 | 0.03 0.10 -0.02 | 0.08 0.00 | -1.33 -1.35", "O5 | 1.15 -1.57 -1.12 | 0.02 -0.10 -0.02 | 0.08 0.00 | -1.33 -1.35", "Ga1 | -0.69 -1.67 -1.90 | 0.03 0.03 0.03 | 0.06 0.00 | 1.98 1.97", "Ga2 | -0.69 1.67 -1.90 | 0.04 -0.03 0.03 | 0.05 0.00 | 1.98 1.97", "Ga3 | -3.04 0.01 1.47 | 0.06 0.00 -0.05 | 0.02 0.00 | 1.95 1.94", "Ga4 | 1.01 -3.13 0.34 | 0.01 0.02 -0.01 | 0.01 0.00 | 2.05 2.05", "Ga5 | 1.00 3.13 0.34 | 0.02 -0.02 -0.02 | 0.01 0.00 | 2.05 2.06", "Ga6 | 2.55 -1.54 -2.40 | -0.01 -0.01 0.01 | 0.01 0.00 | 1.98 1.98"]}, "curves_in_HSE06": {"columns": "x | Q in u½Å | the cell's energy in eV above its own minimum, of Sn_Ga–v_O(+2) | of Sn_Ga–v_O(+1). Brackets mark a point that the curve leaves out, as one charge's electrons are changing their state there or before it, and a dash one that wasn't obtained.", "points": ["-1.69 | -7.15 | 2.682 | –", "-1.20 | -5.08 | 1.373 | (2.970)", "-0.77 | -3.24 | 0.587 | (2.120)", "-0.37 | -1.56 | 0.139 | (1.441)", "0.00 | 0.00 | 0.000 | 0.858", "0.25 | 1.06 | 0.065 | 0.511", "0.50 | 2.12 | 0.260 | 0.237", "0.75 | 3.18 | 0.579 | 0.061", "1.00 | 4.24 | 1.015 | 0.000", "1.38 | 5.85 | 1.879 | 0.148", "1.77 | 7.49 | 2.953 | 0.600", "2.17 | 9.21 | (4.161) | 1.391", "2.61 | 11.07 | – | 2.583"]}, "host_crystal": {"primitive_cell_Å": ["0.0000 3.0398 0.0000", "-1.3888 0.0000 5.6410", "6.1283 -1.5199 0.0022"], "supercell_matrix": [[-2, -2, -1], [-4, 1, 0], [1, -1, -2]], "nearest_image_Å": 12.6, "means_over_directions_in_r²SCAN": {"optical_permittivity": 3.78, "static_permittivity": 11.0, "mean_longitudinal_optical_phonon_meV": 80}, "masses_of_one_band_and_valley_in_HSE06": {"electron": {"density_of_states": 0.27, "harmonic_mean": 0.27}, "hole": {"density_of_states": 3.7, "harmonic_mean": 3.6}}}, "notes_on_the_results": {"notes_with_values_in_HSE06_unless_they_name_another_method": ["This Sn_Ga–v_O(+2) lies 0.28 eV above the lowest that was found at that charge, which lies on site 1 of O's 3 kinds (3 Ga at a mean 1.91 Å in the crystal) and site 2 of Ga's 2 kinds (6 O at a mean 2.00 Å in the crystal) and is no longer the defect as it's named. The level between the two charges' lowest states, which needs a change of site, is at 1.55 eV from the valence band's edge.", "Sn_Ga–v_O(+2) is never the lowest charge if another defect of the same atoms counts at +3 and the lowest form at +2 doesn't (a negative U), by at least 0.86 eV: +3 and +1 are equal at 2.13 eV from the valence band's edge, though their lowest states and its own aren't all on one kind of site.", "This Sn_Ga–v_O(+1) lies 1.23 eV above the lowest that was found at that charge, which lies on site 1 of Ga's 2 kinds (4 O at a mean 1.84 Å in the crystal) and site 1 of O's 3 kinds (3 Ga at a mean 1.91 Å in the crystal). The level between the two charges' lowest states, which needs a change of site, is at 1.55 eV from the valence band's edge.", "In the search for starts this pair at +2 lay above its separated parts at every Fermi level, so there it isn't bound, and would last only while they can't move."]}, "run_times": ["HSE06 relaxation and search for lower electronic states in our DFT code, 4 runs (169 atoms): 21 to 28 s each on one H100.", "HSE06 in our DFT code: both charges' relaxations, the points of both curves, and the searches for lower electronic states (169 atoms): 179 s on one H100.", "HSE06 relaxation of the perfect supercell, and band edges in the primitive cell, in our DFT code (170 atoms): 19 s on one H200.", "HSE06 electron–phonon couplings with the band edges in our DFT code (169 atoms): 165 s on one H100.", "DD-r²SCAN in our DFT code: both charges' relaxations, the points of both curves, and the searches for lower electronic states (169 atoms): 248 s on one H100.", "DD-r²SCAN relaxation of the perfect supercell, and band edges in the primitive cell, in our DFT code (170 atoms): 17 s on one H200.", "HISS in our DFT code: both charges' relaxations, the points of both curves, and the searches for lower electronic states (169 atoms): 245 s on one H100.", "HISS relaxation of the perfect supercell, and band edges in the primitive cell, in our DFT code (170 atoms): 51 s on one H200.", "r²SCAN in our DFT code: both charges' relaxations, the points of both curves, and the searches for lower electronic states (169 atoms): 868 s on 32 vCPUs (AMD EPYC 9755).", "r²SCAN relaxation of the perfect supercell, and band edges in the primitive cell, in our DFT code (170 atoms): 20 s on 32 vCPUs (AMD EPYC)."]}